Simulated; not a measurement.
{"material": "AuPb₂ on c-BN(001)", "family": "contacts to nitride semiconductors", "design": {"semiconductor": "c-BN", "face": "(001)", "contact": "AuPb2"}, "name": "AuPb₂ on c-BN(001)", "semiconductor": "c-BN", "semiconductor_face": "(001)", "contact": "AuPb2", "contact_structure": "relaxed from COD 9009123", "contact_space_group": "I4/mcm", "spin": "none, so any magnetic order is left out", "terminating_element": null, "segregated_element": null, "method": "Periodic cells of alternating semiconductor and contact, each with two interfaces and its own orientation of the contact, which takes the strain. The learned potential PET-MAD chose each cell's endings and arrangement. Our DFT code then relaxed all but the semiconductor's middle in r²SCAN (PAW, 480 eV). A barrier joins r²SCAN's Fermi level to the bulk's HSE06 band edges through the electrostatic potential in that middle, with spin–orbit coupling in the valence edge. It and the interface energy are means of the cell's two interfaces. The interface energy is against the bulk semiconductor and the strained contact, whose strain energy is the learned potential's, at the chemical potentials given, which are in the middle of any range that is left free, and against the pure element for any added atoms. That with no reservoir has each cell at the potentials that favour it least, of those that the two crystals allow. A relaxation has settled once its forces are under 0.12 eV/Å and the next step promises under 0.03 eV, or once they are under 0.35 eV/Å and two steps have gained under 0.03 eV.", "check_against_measurements": {"summary": "This method failed its comparison with measurements on such contacts. Against published electron barriers of 13 contacts on GaN and AlN, it was 1.16 eV off (root mean square), though studies of n-type and p-type layers differ by more than that among themselves. Within one study, the difference between two contacts was 1.00 eV off, which is worse than the 0.42 eV of predicting none. AlGaN₂, BN, most compounds and interface energies are unchecked. That comparison came before the search was made to favour stoichiometric faces, and a rerun of most of its cases was still worse than predicting none. The calculated gaps of GaN and AlN are 3.15 and 5.61 eV, against a measured 3.43 (Liu et al., MRS Proceedings) and 6.02 (Physical Review B 82, 075208, 2010). So these values are this method's, and aren't known to be a real contact's.", "properties": {}}, "notes": ["every interface is clean and at 0 K; the search lets the outer 3 to 4 Å of each crystal mix, which for a reactive metal can take up most or all of the contact, as that may be only 11 Å thick", "the search is short and can miss the lowest arrangement, and the barriers have no image lowering or band bending", "the k-mesh is shifted to leave out the zone's centre, so states at a band's very edge aren't sampled; a negative barrier means that the Fermi level lies in the band, and its size is rough", "VASP supplied the band edges' small steps from the k-mesh to the true extrema, and the spin–orbit shift", "in choosing the cells, any more or less N than a stoichiometric face has was priced at whichever end of the semiconductor's range of chemical potentials favours it least"], "electron_barrier_eV": 3.06, "hole_barrier_eV": 2.72, "hse06_band_gap_eV": 5.78, "interface_energy_J_per_m2": 5.07, "interface_energy_with_no_reservoir_J_per_m2": 5.09, "values_are": "means over the cells", "cells_without_a_result": 0, "barrier_standard_error_eV": 0.32, "barrier_standard_error_is": "from the difference between a cell's two interfaces", "chemical_potentials_against_the_elements_eV": {"B": -1.32, "N": -1.32, "Au": -0.12, "Pb": -0.06}, "cells": [{"contact_face": "(001)", "contact_strains_percent": [-2.2, -2.3], "area_angstrom2": 52.2, "formula": "Au9B72N72Pb20", "electron_barrier_eV": 2.81, "hole_barrier_eV": 2.98, "interface_energy_J_per_m2": 5.11, "k_mesh": [4, 4, 1], "largest_force_eV_per_angstrom": 0.224, "relaxation_settled": true, "thickest_mixed_layer_angstrom": 0.0, "contact_atoms": 29, "contact_atoms_over_3.6_angstrom_from_the_semiconductors": 20, "structure_from_the_learned_potential": {"lattice_angstrom": [[5.11, 5.11, 0.0], [-5.11, 5.11, 0.0], [-1.491, -2.511, 32.321]], "species": ["Pb", "Pb", "Pb", "Pb", "Au", "Au", "Pb", "Pb", "Pb", "Pb", "Au", "N", "N", "N", "N", "B", "B", "B", "B", "B", "B", "B", "B", "N", "N", "N", "N", "N", "N", "N", "N", "B", "B", "B", "B", "B", "B", "B", "B", "N", "N", "N", "N", "N", "N", "N", "N", "B", "B", "B", "B", "B", "B", "B", "B", "N", "N", "N", "N", "N", "N", "N", "N", "B", "B", "B", "B", "B", "B", "B", "B", "N", "N", "N", "N", "N", "N", "N", "N", "B", "B", "B", "B", "B", "B", "B", "B", "N", "N", "N", "N", "N", "N", "N", "N", "B", "B", "B", "B", "B", "B", "B", "B", "N", "N", "N", "N", "N", "N", "N", "N", "B", "B", "B", "B", "B", "B", "B", "B", "N", "N", "N", "N", "N", "N", "N", "N", "B", "B", "B", "B", "B", "B", "B", "B", "N", "N", "N", "N", "N", "N", "N", "N", "B", "B", "B", "B", "B", "B", "B", "B", "N", "N", "N", "N", "Pb", "Pb", "Pb", "Pb", "Au", "Au", "Pb", "Pb", "Pb", "Pb", "Au", "Au", "Pb", "Pb", "Pb", "Pb", "Au", "Au"], "cartesian_positions_angstrom": [[0.948, 6.163, -13.525], [-0.894, 1.137, -13.408], [-2.5, 4.516, -13.288], [-2.338, 7.739, -13.273], [0.18, 8.472, -11.742], [0.486, 3.63, -11.855], [0.336, 0.786, -10.29], [1.876, 5.631, -10.21], [-1.568, 3.782, -9.94], [-1.767, 7.276, -9.508], [0.957, 8.046, -8.973], [-1.306, 5.236, -8.192], [-1.219, 2.389, -8.113], [-3.879, 5.105, -8.102], [1.296, 4.992, -8.111], [-0.025, 5.126, -7.396], [-2.54, 5.149, -7.345], [-2.403, 2.516, -7.235], [-0.313, 7.695, -7.144], [2.256, 5.076, -7.111], [-0.261, 2.528, -7.09], [-4.834, 5.126, -7.073], [-2.127, 7.687, -7.023], [-2.55, 3.81, -6.369], [-0.002, 3.802, -6.355], [2.539, 6.363, -6.346], [-2.555, 6.417, -6.335], [-0.01, 6.393, -6.336], [0.012, 1.274, -6.3], [2.573, 3.843, -6.312], [-0.024, 8.989, -6.298], [1.24, 6.397, -5.414], [1.249, 3.814, -5.403], [-3.795, 3.824, -5.411], [-1.288, 3.836, -5.423], [-1.266, 6.366, -5.409], [-3.793, 6.416, -5.39], [3.818, 6.378, -5.381], [3.839, 3.869, -5.357], [1.277, 7.669, -4.524], [1.264, 5.104, -4.528], [-1.282, 5.102, -4.52], [-3.82, 5.117, -4.524], [-1.281, 2.557, -4.519], [1.278, 2.558, -4.506], [-1.273, 7.66, -4.513], [3.826, 5.127, -4.494], [5.118, 5.114, -3.598], [-0.002, 2.554, -3.599], [-2.554, 2.554, -3.606], [-2.556, 5.106, -3.604], [2.56, 2.561, -3.6], [2.541, 5.111, -3.602], [-0.0, 5.107, -3.608], [0.0, 7.666, -3.605], [0.0, 1.278, -2.71], [0.0, 3.832, -2.71], [-2.555, 3.832, -2.71], [-2.555, 6.387, -2.71], [2.555, 3.832, -2.71], [2.555, 6.387, -2.71], [0.0, 6.387, -2.71], [0.0, 8.942, -2.71], [-3.832, 3.832, -1.807], [1.278, 1.278, -1.807], [3.832, 6.387, -1.807], [-1.278, 3.832, -1.807], [-1.278, 6.387, -1.807], [3.832, 3.832, -1.807], [1.278, 3.832, -1.807], [1.278, 6.387, -1.807], [-3.832, 5.11, -0.903], [1.278, 2.555, -0.903], [-1.278, 2.555, -0.903], [-1.278, 5.11, -0.903], [-1.278, 7.665, -0.903], [3.832, 5.11, -0.903], [1.278, 5.11, -0.903], [1.278, 7.665, -0.903], [-2.555, 2.555, 0.0], [-2.555, 5.11, 0.0], [5.11, 5.11, 0.0], [0.0, 2.555, 0.0], [0.0, 5.11, 0.0], [0.0, 7.665, 0.0], [2.555, 2.555, 0.0], [2.555, 5.11, 0.0], [-2.555, 3.832, 0.903], [-2.555, 6.387, 0.903], [0.0, 1.278, 0.903], [0.0, 3.832, 0.903], [0.0, 6.387, 0.903], [0.0, 8.942, 0.903], [2.555, 3.832, 0.903], [2.555, 6.387, 0.903], [3.832, 6.387, 1.807], [-1.278, 3.832, 1.807], [-3.832, 3.832, 1.807], [1.278, 1.278, 1.807], [1.278, 3.832, 1.807], [1.278, 6.387, 1.807], [-1.278, 6.387, 1.807], [3.832, 3.832, 1.807], [-1.278, 2.555, 2.71], [-1.278, 5.11, 2.71], [-3.832, 5.11, 2.71], [1.278, 2.555, 2.71], [1.278, 5.11, 2.71], [1.278, 7.665, 2.71], [-1.278, 7.665, 2.71], [3.832, 5.11, 2.71], [5.11, 5.125, 3.599], [0.006, 2.558, 3.608], [2.55, 7.665, 3.605], [-2.563, 5.107, 3.603], [2.556, 2.56, 3.606], [2.559, 5.106, 3.602], [0.006, 5.105, 3.608], [0.001, 7.652, 3.6], [-0.005, 8.947, 4.494], [0.02, 3.83, 4.508], [-2.565, 3.831, 4.504], [-2.56, 6.386, 4.509], [2.565, 3.84, 4.522], [0.01, 6.376, 4.523], [2.551, 6.38, 4.519], [0.007, 1.285, 4.519], [-1.256, 3.833, 5.374], [-1.29, 6.348, 5.391], [1.239, 8.942, 5.388], [-1.251, 8.952, 5.391], [1.285, 3.836, 5.41], [-1.289, 1.306, 5.404], [1.29, 1.303, 5.415], [1.299, 6.356, 5.42], [-1.273, 5.096, 6.29], [-1.285, 2.569, 6.278], [-1.272, 7.647, 6.309], [1.236, 7.671, 6.313], [1.303, 2.561, 6.345], [-3.844, 5.11, 6.344], [1.319, 5.097, 6.354], [3.858, 5.11, 6.368], [-2.549, 4.689, 7.04], [-2.573, 2.946, 7.053], [2.588, 2.8, 7.096], [-0.017, 7.354, 7.113], [0.022, 0.328, 7.157], [2.585, 4.938, 7.251], [-0.091, 2.606, 7.311], [0.042, 5.094, 7.317], [-0.013, 6.387, 8.136], [-0.138, 3.862, 8.126], [-0.047, 1.335, 8.152], [2.702, 3.738, 8.168], [2.57, 6.744, 9.086], [-1.847, 5.211, 9.314], [-0.543, 8.848, 9.89], [1.021, 2.902, 9.828], [3.398, 5.866, 11.564], [-1.541, 6.737, 11.663], [-0.906, 3.766, 12.671], [1.075, 7.218, 12.96], [-4.107, 5.392, 12.903], [2.371, 3.733, 13.275], [-1.453, 6.154, 14.507], [3.681, 6.376, 14.428], [-0.524, 8.81, 15.914], [-2.389, 3.692, 15.957], [1.083, 2.002, 16.042], [1.065, 5.332, 16.026], [3.63, 6.165, 17.459], [-1.416, 6.384, 17.552]]}, "structure_relaxed_in_r2scan": {"lattice_angstrom": [[5.11, 5.11, 0.0], [-5.11, 5.11, 0.0], [-1.236, -2.721, 32.496]], "species": ["Pb", "Pb", "Pb", "Pb", "Au", "Au", "Pb", "Pb", "Pb", "Pb", "Au", "N", "N", "N", "N", "B", "B", "B", "B", "B", "B", "B", "B", "N", "N", "N", "N", "N", "N", "N", "N", "B", "B", "B", "B", "B", "B", "B", "B", "N", "N", "N", "N", "N", "N", "N", "N", "B", "B", "B", "B", "B", "B", "B", "B", "N", "N", "N", "N", "N", "N", "N", "N", "B", "B", "B", "B", "B", "B", "B", "B", "N", "N", "N", "N", "N", "N", "N", "N", "B", "B", "B", "B", "B", "B", "B", "B", "N", "N", "N", "N", "N", "N", "N", "N", "B", "B", "B", "B", "B", "B", "B", "B", "N", "N", "N", "N", "N", "N", "N", "N", "B", "B", "B", "B", "B", "B", "B", "B", "N", "N", "N", "N", "N", "N", "N", "N", "B", "B", "B", "B", "B", "B", "B", "B", "N", "N", "N", "N", "N", "N", "N", "N", "B", "B", "B", "B", "B", "B", "B", "B", "N", "N", "N", "N", "Pb", "Pb", "Pb", "Pb", "Au", "Au", "Pb", "Pb", "Pb", "Pb", "Au", "Au", "Pb", "Pb", "Pb", "Pb", "Au", "Au"], "cartesian_positions_angstrom": [[0.762, 6.211, -13.564], [-1.085, 1.371, -13.377], [-2.942, 4.547, -13.259], [-2.432, 7.853, -13.331], [-0.012, 8.269, -11.59], [0.459, 3.763, -11.886], [0.457, 0.671, -10.294], [1.925, 5.641, -10.156], [-1.493, 3.735, -9.91], [-1.828, 7.283, -9.452], [1.005, 8.021, -8.944], [-1.302, 5.232, -8.208], [-1.214, 2.348, -8.11], [-3.891, 5.148, -8.089], [1.304, 4.96, -8.11], [-0.024, 5.131, -7.409], [-2.538, 5.152, -7.353], [-2.457, 2.514, -7.281], [-0.284, 7.687, -7.134], [2.258, 5.073, -7.103], [-0.257, 2.519, -7.1], [-4.838, 5.129, -7.066], [-2.121, 7.682, -7.069], [-2.551, 3.814, -6.369], [-0.018, 3.801, -6.354], [2.535, 6.363, -6.342], [-2.534, 6.408, -6.322], [-0.006, 6.393, -6.331], [0.007, 1.272, -6.288], [2.591, 3.843, -6.316], [-0.023, 8.983, -6.297], [1.244, 6.391, -5.436], [1.246, 3.813, -5.434], [-3.797, 3.825, -5.436], [-1.299, 3.831, -5.44], [-1.26, 6.361, -5.419], [-3.792, 6.415, -5.408], [3.807, 6.374, -5.393], [3.839, 3.868, -5.376], [1.278, 7.664, -4.526], [1.268, 5.101, -4.526], [-1.278, 5.097, -4.514], [-3.815, 5.116, -4.522], [-1.289, 2.55, -4.515], [1.283, 2.563, -4.511], [-1.269, 7.669, -4.505], [3.828, 5.122, -4.491], [5.121, 5.114, -3.608], [-0.003, 2.555, -3.613], [-2.561, 2.555, -3.614], [-2.552, 5.107, -3.613], [2.565, 2.558, -3.609], [2.545, 5.111, -3.607], [-0.002, 5.105, -3.617], [0.002, 7.666, -3.613], [0.0, 1.278, -2.71], [0.0, 3.832, -2.71], [-2.555, 3.832, -2.71], [-2.555, 6.387, -2.71], [2.555, 3.832, -2.71], [2.555, 6.387, -2.71], [0.0, 6.387, -2.71], [0.0, 8.942, -2.71], [-3.832, 3.832, -1.807], [1.278, 1.278, -1.807], [3.832, 6.387, -1.807], [-1.278, 3.832, -1.807], [-1.278, 6.387, -1.807], [3.832, 3.832, -1.807], [1.278, 3.832, -1.807], [1.278, 6.387, -1.807], [-3.832, 5.11, -0.903], [1.278, 2.555, -0.903], [-1.278, 2.555, -0.903], [-1.278, 5.11, -0.903], [-1.278, 7.665, -0.903], [3.832, 5.11, -0.903], [1.278, 5.11, -0.903], [1.278, 7.665, -0.903], [-2.555, 2.555, 0.0], [-2.555, 5.11, 0.0], [5.11, 5.11, 0.0], [0.0, 2.555, 0.0], [0.0, 5.11, 0.0], [0.0, 7.665, 0.0], [2.555, 2.555, 0.0], [2.555, 5.11, 0.0], [-2.555, 3.832, 0.903], [-2.555, 6.387, 0.903], [0.0, 1.278, 0.903], [0.0, 3.832, 0.903], [0.0, 6.387, 0.903], [0.0, 8.942, 0.903], [2.555, 3.832, 0.903], [2.555, 6.387, 0.903], [3.832, 6.387, 1.807], [-1.278, 3.832, 1.807], [-3.832, 3.832, 1.807], [1.278, 1.278, 1.807], [1.278, 3.832, 1.807], [1.278, 6.387, 1.807], [-1.278, 6.387, 1.807], [3.832, 3.832, 1.807], [-1.278, 2.555, 2.71], [-1.278, 5.11, 2.71], [-3.832, 5.11, 2.71], [1.278, 2.555, 2.71], [1.278, 5.11, 2.71], [1.278, 7.665, 2.71], [-1.278, 7.665, 2.71], [3.832, 5.11, 2.71], [5.107, 5.12, 3.61], [0.003, 2.554, 3.614], [2.55, 7.663, 3.615], [-2.561, 5.109, 3.608], [2.556, 2.562, 3.614], [2.557, 5.107, 3.615], [0.007, 5.108, 3.609], [0.002, 7.656, 3.611], [-0.005, 8.949, 4.499], [0.013, 3.832, 4.501], [-2.568, 3.834, 4.499], [-2.557, 6.389, 4.509], [2.566, 3.841, 4.527], [0.013, 6.373, 4.52], [2.553, 6.378, 4.526], [-0.008, 1.282, 4.531], [-1.257, 3.838, 5.391], [-1.285, 6.343, 5.399], [1.236, 8.95, 5.401], [-1.25, 8.958, 5.41], [1.279, 3.842, 5.429], [-1.302, 1.3, 5.442], [1.287, 1.307, 5.424], [1.302, 6.358, 5.449], [-1.278, 5.097, 6.286], [-1.297, 2.575, 6.295], [-1.269, 7.639, 6.296], [1.24, 7.69, 6.327], [1.299, 2.566, 6.332], [-3.854, 5.115, 6.336], [1.316, 5.087, 6.372], [3.859, 5.096, 6.385], [-2.554, 4.725, 7.071], [-2.574, 2.969, 7.085], [2.589, 2.753, 7.094], [-0.017, 7.364, 7.11], [0.026, 0.329, 7.159], [2.583, 4.918, 7.313], [-0.092, 2.616, 7.316], [0.029, 5.097, 7.325], [-0.004, 6.41, 8.129], [-0.12, 3.868, 8.148], [-0.017, 1.334, 8.141], [2.692, 3.636, 8.189], [2.482, 6.669, 9.043], [-1.872, 5.01, 9.333], [-0.552, 8.738, 9.813], [1.019, 2.801, 9.794], [3.366, 5.818, 11.506], [-1.46, 6.614, 11.612], [-0.856, 3.782, 12.798], [1.133, 7.176, 12.91], [-4.277, 5.37, 12.925], [2.473, 3.566, 13.207], [-1.476, 6.104, 14.512], [3.539, 6.264, 14.446], [-0.606, 8.737, 16.037], [-2.343, 3.6, 16.065], [0.997, 1.818, 16.03], [1.012, 5.317, 16.04], [3.53, 6.128, 17.646], [-1.473, 6.351, 17.664]]}}, {"contact_face": "(211)", "contact_strains_percent": [1.3, -6.0], "area_angstrom2": 52.2, "formula": "Au11B68N68Pb19", "electron_barrier_eV": 3.32, "hole_barrier_eV": 2.46, "interface_energy_J_per_m2": 5.02, "rough_electron_barriers_at_the_semiconductors_upper_and_lower_faces_from_the_field_in_its_middle_eV": [3.97, 2.67], "k_mesh": [6, 4, 1], "largest_force_eV_per_angstrom": 0.296, "relaxation_settled": true, "thickest_mixed_layer_angstrom": 0.0, "contact_atoms": 30, "contact_atoms_over_3.6_angstrom_from_the_semiconductors": 20, "structure_from_the_learned_potential": {"lattice_angstrom": [[-2.555, 5.11, 0.0], [-7.665, -5.11, 0.0], [2.272, 4.813, 31.463]], "species": ["Pb", "Au", "Au", "Pb", "Pb", "Pb", "Pb", "Au", "N", "N", "N", "N", "B", "B", "B", "B", "B", "B", "B", "B", "N", "N", "N", "N", "N", "N", "N", "N", "B", "B", "B", "B", "B", "B", "B", "B", "N", "N", "N", "N", "N", "N", "N", "N", "B", "B", "B", "B", "B", "B", "B", "B", "N", "N", "N", "N", "N", "N", "N", "N", "B", "B", "B", "B", "B", "B", "B", "B", "N", "N", "N", "N", "N", "N", "N", "N", "B", "B", "B", "B", "B", "B", "B", "B", "N", "N", "N", "N", "N", "N", "N", "N", "B", "B", "B", "B", "B", "B", "B", "B", "N", "N", "N", "N", "N", "N", "N", "N", "B", "B", "B", "B", "B", "B", "B", "B", "N", "N", "N", "N", "N", "N", "N", "N", "B", "B", "B", "B", "B", "B", "B", "B", "N", "N", "N", "N", "N", "N", "N", "N", "B", "B", "B", "B", "Pb", "Pb", "Au", "Au", "Au", "Pb", "Pb", "Au", "Pb", "Pb", "Au", "Au", "Pb", "Pb", "Pb", "Pb", "Pb", "Au", "Au", "Pb", "Pb", "Pb"], "cartesian_positions_angstrom": [[-8.097, -0.127, -12.98], [-2.249, -0.844, -12.081], [-4.967, -0.695, -11.428], [-2.873, 3.25, -10.159], [-7.192, -1.811, -10.08], [-6.564, 1.535, -10.086], [-3.329, -0.163, -9.203], [-9.338, 0.288, -8.934], [-3.828, -2.361, -8.155], [-3.812, 2.506, -8.131], [-6.368, -0.005, -8.115], [-6.412, -2.725, -8.079], [-5.12, 2.595, -7.367], [-5.074, -2.52, -7.344], [-7.451, -0.0, -7.169], [-0.384, -0.004, -7.146], [-2.863, 2.541, -7.1], [-5.388, 0.014, -7.084], [-2.133, 0.012, -7.063], [-7.381, -2.598, -7.059], [-7.692, -1.298, -6.37], [-2.56, 3.809, -6.338], [-5.111, 1.284, -6.339], [-7.658, 1.263, -6.336], [-2.531, 1.297, -6.318], [-5.116, -1.266, -6.326], [-2.536, -1.26, -6.311], [-7.7, -3.827, -6.295], [-3.823, -1.258, -5.432], [-8.952, -1.284, -5.422], [-6.361, -3.852, -5.402], [-3.856, 1.264, -5.409], [-6.388, 1.292, -5.405], [-3.856, 3.822, -5.367], [-1.277, 1.311, -5.364], [-6.359, -1.278, -5.372], [-8.938, -0.01, -4.524], [-6.379, -2.558, -4.514], [-3.827, -2.548, -4.525], [-3.836, 0.005, -4.516], [-6.391, 0.002, -4.51], [-1.273, 0.005, -4.5], [-3.841, 2.544, -4.504], [-8.948, -2.54, -4.496], [-2.558, 0.001, -3.601], [-2.563, 2.557, -3.594], [0.005, 0.0, -3.601], [-7.661, -2.551, -3.598], [-7.664, -0.004, -3.599], [-5.097, -2.553, -3.603], [-5.108, 0.0, -3.599], [-5.116, 2.553, -3.599], [-2.555, 1.278, -2.71], [-2.555, 3.832, -2.71], [-7.665, -3.832, -2.71], [-7.665, -1.278, -2.71], [-7.665, 1.278, -2.71], [-5.11, -1.278, -2.71], [-5.11, 1.278, -2.71], [-2.555, -1.278, -2.71], [-3.832, 3.832, -1.807], [-1.278, 1.278, -1.807], [-8.942, -1.278, -1.807], [-6.387, -3.832, -1.807], [-6.387, -1.278, -1.807], [-6.387, 1.278, -1.807], [-3.832, -1.278, -1.807], [-3.832, 1.278, -1.807], [-1.278, 0.0, -0.903], [-1.278, 2.555, -0.903], [-8.942, 0.0, -0.903], [-6.387, -2.555, -0.903], [-6.387, 0.0, -0.903], [-6.387, 2.555, -0.903], [-3.832, 0.0, -0.903], [-3.832, 2.555, -0.903], [-2.555, 2.555, 0.0], [0.0, 0.0, 0.0], [-7.665, -2.555, 0.0], [-7.665, 0.0, 0.0], [-5.11, -2.555, 0.0], [-5.11, 0.0, 0.0], [-5.11, 2.555, 0.0], [-2.555, 0.0, 0.0], [-2.555, 3.832, 0.903], [-7.665, -3.832, 0.903], [-7.665, -1.278, 0.903], [-7.665, 1.278, 0.903], [-5.11, -1.278, 0.903], [-5.11, 1.278, 0.903], [-2.555, -1.278, 0.903], [-2.555, 1.278, 0.903], [-1.278, 1.278, 1.807], [-8.942, -1.278, 1.807], [-6.387, -3.832, 1.807], [-6.387, -1.278, 1.807], [-6.387, 1.278, 1.807], [-3.832, -1.278, 1.807], [-3.832, 1.278, 1.807], [-3.832, 3.832, 1.807], [-1.278, 2.555, 2.71], [-8.942, 0.0, 2.71], [-6.387, -2.555, 2.71], [-6.387, 0.0, 2.71], [-6.387, 2.555, 2.71], [-3.832, 0.0, 2.71], [-3.832, 2.555, 2.71], [-1.278, 0.0, 2.71], [0.002, 0.025, 3.592], [-7.669, -2.555, 3.613], [-7.674, 0.008, 3.621], [-5.111, -2.548, 3.614], [-5.106, 0.014, 3.629], [-5.102, 2.554, 3.634], [-2.548, -0.028, 3.601], [-2.553, 2.536, 3.587], [-2.546, 3.868, 4.436], [-2.558, 1.214, 4.47], [-5.12, -1.268, 4.5], [-7.663, 1.28, 4.532], [-7.697, -1.292, 4.537], [-2.527, -1.293, 4.539], [-7.678, -3.804, 4.538], [-5.094, 1.3, 4.551], [-9.013, -1.307, 5.384], [-6.428, -1.29, 5.409], [-3.752, 3.839, 5.396], [-6.396, -3.779, 5.426], [-1.355, 1.253, 5.433], [-3.779, -1.249, 5.449], [-6.36, 1.312, 5.458], [-3.764, 1.241, 5.464], [-3.371, 2.557, 6.219], [-1.75, 2.552, 6.231], [-1.168, -0.017, 6.277], [-3.899, -0.008, 6.304], [-6.371, -2.547, 6.319], [-3.853, -2.546, 6.33], [-6.424, -0.001, 6.379], [-8.929, 0.002, 6.368], [-5.114, -2.14, 6.948], [-5.058, -0.4, 7.1], [-2.577, 5.074, 7.089], [-7.665, 0.07, 7.157], [-4.797, 2.992, 8.136], [-8.057, -2.45, 8.278], [-7.599, 0.563, 9.198], [-2.634, 4.792, 9.203], [-4.858, 0.143, 9.284], [-6.119, -2.322, 11.155], [-2.36, 1.097, 10.511], [-7.179, 0.242, 12.039], [-9.932, -0.606, 12.049], [-5.266, 2.264, 11.504], [-8.528, -3.022, 13.098], [-3.365, 2.738, 14.292], [-2.842, -0.277, 13.465], [-5.878, -3.076, 14.467], [-5.586, 0.435, 14.526], [-1.148, 0.577, 15.917], [-8.396, -1.085, 15.776], [-5.632, 3.033, 15.98], [-5.667, -1.434, 17.06], [-3.114, 2.668, 17.604], [-6.898, -3.806, 18.415], [-6.185, 1.242, 18.402]]}, "structure_relaxed_in_r2scan": {"lattice_angstrom": [[-2.555, 5.11, 0.0], [-7.665, -5.11, 0.0], [2.826, 4.775, 31.488]], "species": ["Pb", "Au", "Au", "Pb", "Pb", "Pb", "Pb", "Au", "N", "N", "N", "N", "B", "B", "B", "B", "B", "B", "B", "B", "N", "N", "N", "N", "N", "N", "N", "N", "B", "B", "B", "B", "B", "B", "B", "B", "N", "N", "N", "N", "N", "N", "N", "N", "B", "B", "B", "B", "B", "B", "B", "B", "N", "N", "N", "N", "N", "N", "N", "N", "B", "B", "B", "B", "B", "B", "B", "B", "N", "N", "N", "N", "N", "N", "N", "N", "B", "B", "B", "B", "B", "B", "B", "B", "N", "N", "N", "N", "N", "N", "N", "N", "B", "B", "B", "B", "B", "B", "B", "B", "N", "N", "N", "N", "N", "N", "N", "N", "B", "B", "B", "B", "B", "B", "B", "B", "N", "N", "N", "N", "N", "N", "N", "N", "B", "B", "B", "B", "B", "B", "B", "B", "N", "N", "N", "N", "N", "N", "N", "N", "B", "B", "B", "B", "Pb", "Pb", "Au", "Au", "Au", "Pb", "Pb", "Au", "Pb", "Pb", "Au", "Au", "Pb", "Pb", "Pb", "Pb", "Pb", "Au", "Au", "Pb", "Pb", "Pb"], "cartesian_positions_angstrom": [[-8.565, 0.078, -12.65], [-2.201, -0.872, -11.856], [-4.972, -0.729, -11.465], [-2.746, 3.166, -10.145], [-7.129, -2.26, -10.291], [-6.503, 1.385, -9.995], [-3.266, -0.255, -9.246], [-9.27, 0.253, -8.907], [-3.832, -2.363, -8.172], [-3.801, 2.494, -8.131], [-6.364, -0.023, -8.112], [-6.419, -2.698, -8.088], [-5.121, 2.589, -7.369], [-5.086, -2.512, -7.356], [-7.505, -0.01, -7.227], [-0.35, -0.006, -7.155], [-2.863, 2.546, -7.091], [-5.391, 0.014, -7.098], [-2.123, 0.011, -7.108], [-7.385, -2.596, -7.072], [-7.686, -1.299, -6.353], [-2.569, 3.812, -6.322], [-5.104, 1.279, -6.344], [-7.653, 1.264, -6.34], [-2.525, 1.296, -6.33], [-5.109, -1.257, -6.328], [-2.534, -1.26, -6.325], [-7.702, -3.824, -6.295], [-3.818, -1.257, -5.446], [-8.956, -1.289, -5.434], [-6.359, -3.849, -5.431], [-3.853, 1.259, -5.42], [-6.394, 1.293, -5.424], [-3.858, 3.818, -5.381], [-1.281, 1.31, -5.381], [-6.366, -1.283, -5.392], [-8.936, -0.005, -4.535], [-6.382, -2.56, -4.518], [-3.83, -2.547, -4.528], [-3.835, 0.0, -4.516], [-6.394, -0.002, -4.518], [-1.274, 0.006, -4.497], [-3.837, 2.543, -4.506], [-8.944, -2.544, -4.5], [-2.556, 0.001, -3.607], [-2.558, 2.555, -3.602], [0.008, -0.001, -3.611], [-7.664, -2.553, -3.604], [-7.665, -0.002, -3.61], [-5.104, -2.553, -3.612], [-5.115, 0.0, -3.609], [-5.114, 2.552, -3.61], [-2.555, 1.278, -2.71], [-2.555, 3.832, -2.71], [-7.665, -3.832, -2.71], [-7.665, -1.278, -2.71], [-7.665, 1.278, -2.71], [-5.11, -1.278, -2.71], [-5.11, 1.278, -2.71], [-2.555, -1.278, -2.71], [-3.832, 3.832, -1.807], [-1.278, 1.278, -1.807], [-8.942, -1.278, -1.807], [-6.387, -3.832, -1.807], [-6.387, -1.278, -1.807], [-6.387, 1.278, -1.807], [-3.832, -1.278, -1.807], [-3.832, 1.278, -1.807], [-1.278, 0.0, -0.903], [-1.278, 2.555, -0.903], [-8.942, 0.0, -0.903], [-6.387, -2.555, -0.903], [-6.387, 0.0, -0.903], [-6.387, 2.555, -0.903], [-3.832, 0.0, -0.903], [-3.832, 2.555, -0.903], [-2.555, 2.555, 0.0], [0.0, 0.0, 0.0], [-7.665, -2.555, 0.0], [-7.665, 0.0, 0.0], [-5.11, -2.555, 0.0], [-5.11, 0.0, 0.0], [-5.11, 2.555, 0.0], [-2.555, 0.0, 0.0], [-2.555, 3.832, 0.903], [-7.665, -3.832, 0.903], [-7.665, -1.278, 0.903], [-7.665, 1.278, 0.903], [-5.11, -1.278, 0.903], [-5.11, 1.278, 0.903], [-2.555, -1.278, 0.903], [-2.555, 1.278, 0.903], [-1.278, 1.278, 1.807], [-8.942, -1.278, 1.807], [-6.387, -3.832, 1.807], [-6.387, -1.278, 1.807], [-6.387, 1.278, 1.807], [-3.832, -1.278, 1.807], [-3.832, 1.278, 1.807], [-3.832, 3.832, 1.807], [-1.278, 2.555, 2.71], [-8.942, 0.0, 2.71], [-6.387, -2.555, 2.71], [-6.387, 0.0, 2.71], [-6.387, 2.555, 2.71], [-3.832, 0.0, 2.71], [-3.832, 2.555, 2.71], [-1.278, 0.0, 2.71], [-0.004, 0.019, 3.601], [-7.672, -2.556, 3.62], [-7.673, 0.01, 3.624], [-5.11, -2.544, 3.615], [-5.107, 0.003, 3.631], [-5.104, 2.552, 3.632], [-2.547, -0.017, 3.608], [-2.555, 2.544, 3.588], [-2.542, 3.868, 4.448], [-2.556, 1.228, 4.469], [-5.123, -1.276, 4.505], [-7.67, 1.282, 4.529], [-7.698, -1.288, 4.539], [-2.519, -1.294, 4.534], [-7.677, -3.802, 4.538], [-5.105, 1.303, 4.544], [-9.02, -1.305, 5.394], [-6.432, -1.295, 5.415], [-3.749, 3.844, 5.411], [-6.397, -3.778, 5.434], [-1.362, 1.246, 5.439], [-3.762, -1.254, 5.456], [-6.376, 1.317, 5.453], [-3.771, 1.253, 5.445], [-3.376, 2.56, 6.254], [-1.777, 2.55, 6.25], [-1.183, -0.012, 6.3], [-3.903, 0.006, 6.276], [-6.376, -2.547, 6.339], [-3.841, -2.548, 6.351], [-6.419, 0.017, 6.362], [-8.929, 0.004, 6.376], [-5.114, -2.163, 6.95], [-5.072, -0.337, 7.017], [-2.585, 5.124, 7.089], [-7.653, 0.046, 7.182], [-4.806, 2.867, 8.229], [-8.249, -2.338, 8.325], [-7.548, 0.753, 9.164], [-2.702, 5.0, 9.196], [-4.823, -0.362, 9.164], [-5.916, -2.383, 11.156], [-2.536, 1.112, 10.737], [-7.138, -0.474, 13.508], [-9.822, -0.45, 12.036], [-5.7, 0.982, 11.564], [-8.305, -3.004, 12.94], [-3.061, 2.919, 14.194], [-2.988, -1.27, 12.869], [-5.556, -2.95, 14.619], [-4.827, 0.617, 15.156], [-1.203, 0.688, 15.404], [-8.208, -0.948, 16.177], [-5.458, 3.469, 15.98], [-5.483, -1.466, 17.274], [-3.097, 2.694, 17.687], [-7.2, -3.782, 18.135], [-6.202, 1.368, 18.277]]}}], "run_times": ["structure search with the learned potential PET-MAD, 2 runs (166 to 173 atoms): 979 to 1,141 s each on 16 vCPUs (AMD EPYC).", "r²SCAN relaxation in our DFT code, 2 runs (166 to 173 atoms): 293 to 373 s each on 16 vCPUs (AMD EPYC).", "r²SCAN single point in our DFT code (173 atoms): 484 s on 16 vCPUs (AMD EPYC).", "r²SCAN single point in our DFT code (166 atoms): 131 s on 16 vCPUs (AMD EPYC)."]}